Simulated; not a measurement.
{"formula": "ZrRh6Ge4", "space_group": "P-6m2", "property": "Bader charges", "method": {"name": "r²SCAN, with Bader's analysis of the density", "program": "our DFT code", "known_error": "In our tests on over 100 crystals, our DFT code's and VASP's mean charges of an element differed by 0.01 e in the median, and by about 0.3 e at most, in perchlorates, where our DFT code's match a calculation with all the electrons."}, "notes": ["Sites are numbered by element in the order of the structure's list, and are given only where an element's atoms differ by 0.05 e or more.", "A Bader charge is not an oxidation state: in a salt it's usually smaller, and in an alloy it also counts how the atoms share the space.", "Our own script averages the atoms' charges, and gives any maximum of the density on a bond between two like atoms of a non-metal or metalloid to those atoms.", "Electrons between the atoms, as in an electride, count as an atom's unless the density has a maximum there."], "values": {"mean_charges_e": {"Zr": 1.78, "Rh": -0.5, "Ge": 0.3}, "charges_of_unlike_sites_e": {"Rh1": -0.38, "Rh2": -0.62, "Ge1": 0.43, "Ge2": 0.26}, "mean_basin_volumes_Å3": {"Zr": 14.8, "Rh": 16.5, "Ge": 12.9}}, "structure": {"cell": {"a": 7.152, "c": 3.737}, "sites": [["Zr", "1a", 0, 0, 0], ["Rh", "3j", 0.5333, 0.4667, 0], ["Rh", "3k", 0.1947, 0.8053, 0.5], ["Ge", "1c", "1/3", "2/3", 0], ["Ge", "3k", 0.8048, 0.1952, 0.5]], "relaxed_in": "r²SCAN", "starting_structure": "a calculated one, made by putting other elements into a structure from the Materials Project or the Crystallography Open Database and relaxing it with the learned potential PET-OMat"}, "ground_state": {"method": "r²SCAN", "program": "our DFT code", "energy_above_hull_meV_per_atom": 11, "magnetic_order": "none"}, "run_times": {"this_property": ["Our DFT code, r²SCAN single point with Bader charges (11 atoms, 637 k-points): 80 s on 4 vCPUs (AMD EPYC)."]}}